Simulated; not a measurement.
{"formula": "KPbYBr6", "space_group": "P-31c", "property": "refractive index and optical absorption", "method": {"name": "r²SCAN with spin–orbit coupling, by independent particles, with the shift that would give HSE06's gap without the coupling, and without excitons, local fields or phonons", "program": "dft", "known_error": "In our tests it missed 15 measured gaps of compounds of Tl, Pb or Bi by 0.4 eV on average, mostly too low, and eight refractive indices were 4% too high."}, "notes": ["Each transition is smeared by 0.1 eV, which limits how well an onset is placed.", "In our tests on five halides of Tl or Pb, HSE06's gap with the coupling was 0.4 to 1.0 eV narrower than the measured one.", "The remaining notes are on the crystal's structure and ground state.", "The gap of a halide in r²SCAN+rVV10 is typically 25 to 35% too narrow, by our tests.", "With spin–orbit coupling a gap in r²SCAN+rVV10 is usually too narrow, so it needn't be nearer the real one than the gap without."], "values": {"refractive_index_at_long_wavelengths": 1.89, "electronic_permittivity": 3.58, "refractive_index_at_589_nm": 1.96, "refractive_index_at_589_nm_by_polarisation": {"across c": 1.98, "along c": 1.91}, "birefringence_at_long_wavelengths": 0.055, "birefringence_at_589_nm": 0.067, "abbe_number": 18, "onset_of_direct_absorption_at_1_per_μm_eV": 4.25, "onset_above_band_gap_eV": 0.13, "onset_of_direct_absorption_at_10_per_μm_eV": 4.25, "direct_absorption_at_589_nm_per_μm": 0, "efficiency_of_an_ideal_solar_cell_0.5_μm_thick_by_direct_absorption_percent": 0.0}, "structure": {"cell": {"a": 7.538, "c": 13.392}, "sites": [["K", "2b", 0, 0, 0], ["Pb", "2c", "1/3", "2/3", 0.25], ["Y", "2d", "2/3", "1/3", 0.25], ["Br", "12i", 0.0224, 0.3745, 0.6285]], "relaxed_in": "r²SCAN+rVV10", "starting_structure": "a calculated one from the Alexandria database"}, "ground_state": {"method": "r²SCAN+rVV10", "program": "dft", "energy_above_hull_meV_per_atom": 25, "magnetic_order": "none"}, "notes_on_the_results": {"notes": ["Every transition is moved up by 0.56 eV, which without the coupling would make the least direct gap 5.13 eV, as in HSE06. The coupling narrows r²SCAN's least direct gap by 0.88 eV, to 3.69 eV, which the shift makes 4.25 eV. It narrows r²SCAN's band gap by 0.86 eV, and the same change turns the 4.99 eV in HSE06 into 4.12 eV.", "Up to 11 eV, the mean ε₂, smoothed by 0.1 eV, has peaks of 3.7 at 4.4 eV, 4.2 at 5.3 eV, 4.4 at 6.7 eV and 3.0 at 7.9 eV.", "Without the coupling, by the same functional and shift, absorption would reach 1 per μm at 5.13 eV, which is 0.14 eV above its band gap of 4.99 eV; the index at 589 nm would be 1.93; the Abbe number would be 21.9; a film's efficiency would be 0.0%."]}, "run_times": {"this_property": ["r²SCAN single point, 2 runs (18 atoms): 13 s (18 k-points) and 20 s (75 k-points) on 4 vCPUs (Intel Xeon).", "r²SCAN single point with band energies, 3 runs (18 atoms, 18 k-points): from 9 s (bands at 29 k-points) to 20 s (bands at 37 k-points) on 16 vCPUs, summing to 42 s.", "HSE06 single point with band energies (18 atoms, 12 k-points, bands at 5 k-points): 30 s on 16 vCPUs (AMD EPYC).", "r²SCAN+SOC single point with band energies (18 atoms, 18 k-points, with a search for the band edges over many further k-points): 20 s on 16 vCPUs (Intel Xeon).", "r²SCAN+SOC single point with independent-particle optics (18 atoms, 48 k-points, 1,296-point k-mesh for the optics, 396 bands): 12 min on 16 vCPUs (AMD EPYC).", "r²SCAN single point with independent-particle optics (18 atoms, 48 k-points, 1,296-point k-mesh for the optics, 198 bands): 58 s on 16 vCPUs (AMD EPYC).", "r²SCAN single point with independent-particle optics (18 atoms, 48 k-points, 198 bands, k·p interpolation between the k-points): 2.4 min on 4 vCPUs (Intel Xeon).", "Together these used 4.1 vCPU-hours."]}}